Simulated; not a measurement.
{"formula": "LiRuIn2", "space_group": "Fm-3m", "property": "Mössbauer parameters", "of": {"nucleus": "99Ru"}, "method": {"name": "r²SCAN", "program": "dft", "known_error": "In our tests its isomer shifts missed 11 measured ones by 0.06 mm/s on average, of a range of 1.9."}, "notes": ["The parameters are for atoms at rest. Velocities are for the γ ray of 89.4 keV.", "The isomer shift is against Ru metal, from the density at the nucleus by a straight line that is fitted to the measured shifts of 11 sites. Four of those are complex ions, which we calculated in salts of our own choice."], "values": {"sites": {"Ru": {"isomer_shift_mm_per_s": -0.53, "quadrupole_coupling_mm_per_s": 0}}}, "structure": {"cell": {"a": 6.464}, "sites": [["Li", "4a", 0, 0, 0], ["Ru", "4b", 0.5, 0.5, 0.5], ["In", "8c", 0.25, 0.25, 0.25]], "relaxed_in": "r²SCAN", "starting_structure": "a measured one from the Crystallography Open Database"}, "ground_state": {"method": "r²SCAN", "program": "dft", "energy_above_hull_meV_per_atom": 54, "magnetic_order": "none"}, "notes_on_the_results": {"notes": ["By Löwdin's projections, Ru's d orbitals hold 7.75 electrons. These counts move charge from anions to cations, so they compare only between sites with like neighbours, and to about 0.03 electron."]}, "run_times": {"this_property": ["r²SCAN single point with electric field gradients, 2 runs (4 atoms): 10 s (18×18×18 k-mesh) and 21 s (25×25×25 k-mesh) on 4 vCPUs (AMD EPYC).", "r²SCAN single point (4 atoms, 15×15×15 k-mesh): 10 s on 4 vCPUs (AMD EPYC).", "Together these used 2.7 vCPU-minutes."]}}